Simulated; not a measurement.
{"formula": "Cu2CdGeSe4", "space_group": "I-42m", "property": "point defect", "of": {"defect": "Se vacancy"}, "method": {"name": "DD-RSH-CAM supercell at one k-point, with the atoms held where r²SCAN left them after a search in PBEsol, and corrected for its size", "program": "VASP 6.6.1, with our DFT code for the band gap and the permittivities, and pydefect 0.10.1 for the correction", "known_error": "Seven anion vacancies' levels were 0.2 eV from measured ones on average."}, "notes": ["Those differ slightly, which adds to the error of any difference between the runs, and can by itself fail a check.", "The remaining notes are on the crystal's structure and ground state.", "r²SCAN puts Cu's and Ag's filled d levels too high, so such a compound's gap is typically 0.6 to 1.1 eV too narrow, and can close."], "caution": "Some of these results are doubtful; see the notes after them.", "values": {"host_band_gap_eV": 1.21, "stable_charges": [0], "further_charges_may_be_stable": true, "transition_levels": []}, "structure": {"cell": {"a": 5.773, "c": 11.081}, "sites": [["Cu", "4d", 0, 0.5, 0.25], ["Cd", "2a", 0, 0, 0], ["Ge", "2b", 0, 0, 0.5], ["Se", "8i", 0.2307, 0.2307, 0.3648]], "relaxed_in": "r²SCAN", "starting_structure": "a calculated one from the Materials Project"}, "ground_state": {"method": "r²SCAN", "program": "our DFT code", "energy_above_hull_meV_per_atom": 3, "magnetic_order": "none"}, "notes_on_the_results": {"notes": ["Charges from +2 to 0 were calculated, in a supercell of 48 atoms whose images lie 10.7 Å apart. There, at one mean-value k-point, away from Γ, VASP relaxed six defect structures with PBEsol, and then, with r²SCAN, the best at each charge that the defect held. A relaxation stops, often at its first step in the second functional, once it is predicted to gain under 4 meV more in the first or 8 meV in the second, and that gain is counted. One that runs out of steps may have up to 50 meV left. The size correction (after Kumagai and Oba) uses a static permittivity of 13.2 to 13.5 by axis, from our DFT code's perturbation theory with r²SCAN. That functional gives this crystal a direct gap of only 0.16 eV, so the permittivity is a rough one, from a coarse k-mesh that avoids the points of high symmetry.", "VASP then ran DD-RSH-CAM on one of the defect's structures and on the perfect cell, with the atoms held. Those are the states that were stable in r²SCAN or might become so, and the hybrid hasn't tested any other charge. The valence-band top is the perfect cell's highest level, moved by r²SCAN's step from its k-point to the true top, and the gap of 1.2 eV is DD-RSH-CAM's by our DFT code. DD-RSH-CAM's share of exact exchange falls from 100% at short range to 8% at long range, which is the inverse of the crystal's electronic permittivity, and is half way between at 0.4 Å. In our tests DD-RSH-CAM gives Cu₂O its measured gap, but makes those of CuCl, CuBr and CuI 0.5 to 0.8 eV too wide.", "The defect is neutral at every Fermi level, with no level found in the gap. No positive state was found to be stable in the gap. No negative state was found to be stable in the gap.", "Counting from the valence-band top, the study from r²SCAN's energies, in HSE06's gap of 0.8 eV, has no level in the gap.", "At a charge of 0, its 2 nearest Cu (at first 2.41 Å away) move about 0.6 Å outwards, its nearest Ge (at first 2.41 Å away) moves about 0.45 Å inwards, and its nearest Cd (at first 2.66 Å away) moves about 0.5 Å outwards.", "No run was made at a negative charge, since the search stops where PBEsol shows no level of the defect's own for more electrons, so such a state isn't ruled out.", "The remaining notes are on the crystal's structure and ground state.", "An estimate puts this formula's other structure higher. It rests on a stored DFT result in our DFT code's r²SCAN+rVV10, shifted by a fit to the scale of our DFT code's r²SCAN. Only the shift depends on a structure that a learned potential relaxed."]}, "run_times": {"this_property": ["Our DFT code, r²SCAN DFPT permittivity and Born charges with their ground state (8 atoms, 200 k-points, 10×10×10 k-mesh for the density and further k-points of its own for the field's response): 74 s on 16 vCPUs (AMD EPYC).", "Our DFT code, RPA@r²SCAN dielectric matrix at one q-point with its ground state (8 atoms, 4 k-points, 770 empty bands, 150 eV screening cutoff): 24 s on 16 vCPUs (AMD EPYC).", "Our DFT code, DD-RSH-CAM single point (8 atoms, 75 k-points): 71 s on 16 vCPUs (AMD EPYC).", "Our DFT code, DD-RSH-CAM's screened stand-in single point with band energies (8 atoms, 75 k-points, bands at 1 k-point): 77 s on 16 vCPUs (AMD EPYC).", "Our DFT code, r²SCAN single point (8 atoms, 75 k-points): 8 s on 4 vCPUs (AMD EPYC).", "Our DFT code, HSE06 single point with band energies, 2 runs (8 atoms, 75 k-points): 41 s (bands at 1 k-point) and 57 s (bands at 3 k-points) on 16 vCPUs (AMD EPYC).", "Our DFT code, HSE06 single point (8 atoms, 75 k-points): 34 s on 16 vCPUs (AMD EPYC).", "Our DFT code, r²SCAN single point with band energies (8 atoms, 5×5×5 k-mesh, bands at 4 k-points): 15 s on 4 vCPUs (AMD EPYC).", "Our DFT code, r²SCAN DFPT permittivity and Born charges with their ground state (8 atoms, 75 k-points): 18 min on 4 vCPUs (AMD EPYC).", "Our DFT code, r²SCAN DFPT Γ-point phonons with their ground state (8 atoms, 75 k-points): 13 min on 16 vCPUs (AMD EPYC).", "pydefect, finite-size charge corrections, 3 runs: 2 s each on 4 vCPUs (AMD EPYC), summing to 6 s.", "Its runs, timed or not, include those on the perfect crystal, and the semilocal search for the defect's structures."]}}